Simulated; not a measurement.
{"formula": "TlInSe2", "space_group": "I4/mcm", "property": "the band gap in the modified Becke–Johnson potential, a semilocal stand-in for a hybrid", "method": {"name": "the mBJ potential, starting from the crystal as relaxed in r²SCAN+rVV10", "program": "VASP 6.6.1", "run_in": "mBJ", "in_general": "Tran and Blaha's potential (2009) is made for gaps. It is self-consistent on the ground state's structure and magnetic order, without spin–orbit coupling. In our tests against measured gaps, it erred by 0.2 eV without bias for 29 common s–p semiconductors, where r²SCAN was 0.55 too low. mBJ averaged 0.7 too low for wide-gap insulators, 0.4 for empty d shells and 1.3 for copper(I). Open d shells can be far off. VASP gives the potential and its levels, and our own scripts find the band edges.", "caveats": ["The authors of mBJ fitted its two parameters to the measured band gaps of 23 solids, and this crystal may have been among them."]}, "values": {"band_gap_in_mBJ_in_eV": 1.23, "excess_of_the_least_direct_gap_over_the_band_gap_in_mBJ_in_eV": 0}, "structure": {"cell": {"a": 8.06, "c": 6.859}, "sites": [["Tl", "4a", 0, 0, 0.25], ["In", "4b", 0, 0.5, 0.25], ["Se", "8h", 0.1736, 0.6736, 0]], "relaxed_in": "r²SCAN+rVV10", "starting_structure": "a measured one from the Crystallography Open Database"}, "notes_on_the_results": {"notes": ["Band gap in mBJ, by VASP, on the structure that r²SCAN+rVV10 gave: 1.23 eV, direct, at the zone-boundary point k = (1, 0, 0). Here k is in the reciprocal axes of the conventional cell.", "The potential's strength c, which follows from the cell's mean of |∇ρ|/ρ, is 1.24. Becke and Johnson's own potential has c = 1.", "Band gap in r²SCAN+rVV10 itself, by our DFT code in the ground state: 0.92 eV, direct, at the zone-boundary point k = (1, 0, 0)."]}, "run_times": {"this_calculation": ["VASP, mBJ ground state and band-edge search (8 atoms, 5×5×5 k-mesh): 3.4 min on 16 vCPUs (AMD EPYC)."]}}